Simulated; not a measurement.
{"formula": "CsK2V3F12", "space_group": "P-1", "property": "electric field gradients and quadrupole couplings", "method": {"name": "r²SCAN+U (U = 1 eV on V)", "program": "dft", "known_error": "In our tests on 74 crystals, none a known magnet or with a U, 83 quadrupole couplings lay typically 10% from the measured ones, but small ones can be far off, and in four salts with nearly degenerate d orbitals Fe's Mössbauer splittings were mostly 1.6 to 3 times too large."}, "notes": ["The gradients are for atoms at rest. Vzz is the tensor's principal value of largest size. A coupling is the size of eQVzz/h, for the isotope's tabulated quadrupole moment Q (Stone, IAEA, INDC(NDS)-0833, 2021). A site's number counts its element's sites in the structure's order.", "The gradients are those of the magnetic state, whose order, uneven filling of the orbitals or slight distortion can give a site a gradient or an asymmetry that the structure's symmetry forbids. Where it makes a site's atoms differ, the largest is given. An NQR line leaves out the hyperfine field of that order, which would split it.", "The remaining notes are on the crystal's structure and ground state.", "The crystal's structure is within 0.1 Å of space group C2/m.", "In our tests on five chlorides and bromides, the gap in r²SCAN with a U was up to 1.5 eV too narrow. We have tested no fluoride, whose gap may be several eV too narrow.", "r²SCAN+U can choose the wrong magnetic order, or give one to a crystal that really has none.", "With a U, an order of the d orbitals can distort a crystal far more than it really does."], "caution": "Some of these results are doubtful; see the notes after them.", "structure": {"cell": {"a": 7.308, "b": 7.479, "c": 7.485, "alpha": 60.04, "beta": 65.3, "gamma": 65.28}, "sites": [["Cs", "1a", 0, 0, 0], ["K", "2i", 0.0892, 0.676, 0.6734], ["V", "1d", 0.5, 0, 0], ["V", "1e", 0.5, 0.5, 0], ["V", "1f", 0.5, 0, 0.5], ["F", "2i", 0.2128, 0.028, 0.5557], ["F", "2i", 0.2138, 0.5556, 0.0266], ["F", "2i", 0.2261, 0.122, 0.1252], ["F", "2i", 0.427, 0.1014, 0.7349], ["F", "2i", 0.4277, 0.7246, 0.0994], ["F", "2i", 0.4648, 0.297, 0.3071]], "relaxed_in": "r²SCAN+U (U = 1 eV on V)", "starting_structure": "a calculated one from the Alexandria database"}, "values": {"sites": {"Cs": {"Vzz_1e21_V_per_m2": 10.3, "asymmetry": 0.84, "isotope": "133Cs", "quadrupole_coupling_size_MHz": 0.854, "highest_NQR_line_MHz": 0.169}, "K": {"Vzz_1e21_V_per_m2": -0.86, "asymmetry": 0.61, "isotope": "39K", "quadrupole_coupling_size_MHz": 1.25, "highest_NQR_line_MHz": 0.663}, "V1": {"Vzz_1e21_V_per_m2": 8.08, "asymmetry": 0.53, "Vzz_axis": "towards a neighbouring F", "isotope": "51V", "quadrupole_coupling_size_MHz": 10.2, "highest_NQR_line_MHz": 2.11}, "V2": {"Vzz_1e21_V_per_m2": -8.12, "asymmetry": 0.88, "Vzz_axis": "towards a neighbouring F", "isotope": "51V", "quadrupole_coupling_size_MHz": 10.2, "highest_NQR_line_MHz": 2.01}, "V3": {"Vzz_1e21_V_per_m2": -6.32, "asymmetry": 0.8, "Vzz_axis": "towards a neighbouring F", "isotope": "51V", "quadrupole_coupling_size_MHz": 7.95, "highest_NQR_line_MHz": 1.59}, "F1": {"Vzz_1e21_V_per_m2": 6.1, "asymmetry": 0.77}, "F2": {"Vzz_1e21_V_per_m2": 5.95, "asymmetry": 0.56}, "F3": {"Vzz_1e21_V_per_m2": 5.74, "asymmetry": 0.85}, "F4": {"Vzz_1e21_V_per_m2": 8.82, "asymmetry": 0.32}, "F5": {"Vzz_1e21_V_per_m2": 8.74, "asymmetry": 0.2}, "F6": {"Vzz_1e21_V_per_m2": 8.81, "asymmetry": 0.06}}}, "ground_state": {"method": "r²SCAN+U", "program": "dft", "energy_above_hull_meV_per_atom": 45, "magnetic_order": "ferromagnetic", "kind_of_order_is_decided_in_this_method": false}, "notes_on_the_results": {"notes": ["By Löwdin's projections, V1's d orbitals hold 3.09 electrons, and dxy + dx²−y² − (dxz + dyz)/2 − dz² is +0.40, with z along the axis of Vzz; V2's d orbitals hold 3.07 electrons, and dxy + dx²−y² − (dxz + dyz)/2 − dz² is −0.72, with z along the axis of Vzz; V3's d orbitals hold 3.08 electrons, and dxy + dx²−y² − (dxz + dyz)/2 − dz² is −0.70, with z along the axis of Vzz. These counts move charge from anions to cations, so they compare only between sites with like neighbours, and to about 0.03 electron. A positive imbalance makes Vzz more positive, but uneven p orbitals, which aren't counted, often outweigh it.", "Where the asymmetry is near 1, Vzz's sign and axis say little.", "The remaining notes are on the crystal's structure and ground state.", "The crystal's relaxation moved far from the starting structure.", "The crystal's relaxation began in space group R-3m with 18 atoms in the primitive cell, and didn't keep that symmetry.", "The magnetic order is undecided, since an order that lay near or below parallel spins in rougher runs has no final run on this structure.", "The electrons with a U may settle in several states, and this is the lowest that a search found in this cell."]}, "run_times": {"this_property": ["r²SCAN+U single point with electric field gradients (18 atoms, 128 k-points, spin-polarised): 88 s on 16 vCPUs (Intel Xeon).", "r²SCAN+U single point (18 atoms, 128 k-points, spin-polarised): 1.9 min on 16 vCPUs (Intel Xeon).", "Together these used 55 vCPU-minutes."]}}